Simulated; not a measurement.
{"step": "Mo(NH3)(CO)2* → Mo(CO)2* + NH3*", "face": "β-Mo₂N(001)", "about": "Part of a network of reactions for the thermal atomic layer deposition of Mo2N on itself. The slab was cut from the crystal at rev-vdW-DF2's lattice (a = 4.244, c = 7.987 Å), and is 10.3 Å thick, with its lowest 67% of atoms held and Mo and N outermost. In rev-vdW-DF2 it had the lowest surface energy of 12 endings with the film's own formula, of 8 low-index faces that aren't polar, each in its smallest cell. In rev-vdW-DF2's tests of this slab with Cl, CO and an adatom, a finer k-mesh than the energies' moved an energy of adsorption by up to 0.03 eV (1.3%), a wider cell (where the site was the same) by 0.01 eV (0.4%), and more held layers by 0.01 eV (0.6%), where the percentages are of those energies' mean size. In rev-vdW-DF2 3.5% of the bulk crystal's phonon modes are imaginary, down to 125i cm⁻¹, so it may distort, though this slab didn't. By that functional's static energies this ending would take up more N wherever the film is stable, so a lone fragment here binds to a face that would probably be partly covered. Vibrations are taken on a rigid slab, so by the reduced mass the stretch of a bond to one of its N, other than H's, can be a quarter or more too low. The film is taken to be this form of the crystal, though it may grow in another, or be amorphous.", "method": "Plane-wave PAW DFT in our DFT code. rev-vdW-DF2 made the structures and vibrations, from starts that learned potentials proposed, and r²SCAN+rVV10, optB88-vdW and RPBE are single points on those structures. optB88-vdW is close kin to rev-vdW-DF2, so their agreement shows little, and RPBE has no dispersion, so it binds large fragments too weakly. A star marks what is adsorbed. Each fragment is alone in its cell on a clean face, where a film that grows is crowded and rough. Energies are electronic, with no zero-point energy unless they say so. The slab is Mo72N36, with its lowest 72 atoms held, in a cell of 1.08 nm² by 27.5 Å, with a dipole correction. Its k-mesh is 2×2 shifted for structures and 3×3 shifted for energies, which are extrapolated from a Gaussian smearing of 0.2 eV. Each energy had a search for lower electronic states. rev-vdW-DF2's also tested for a magnet, and the other methods have spin only where it found one. Wavenumbers are with the slab held still, so by the reduced mass the stretch of a bond to one of its atoms is too low, by up to about half where that atom is much the lighter. Reactants and products are each at their lowest found, and apart, from runs that aren't among those timed here. Atoms count as bonded within 1.22 times the sum of their covalent radii plus 0.1 Å, and hollows of different stacking aren't told apart.", "search": "The learned potential PET-MAD began 18 scans and 40 guesses with the bonds half made, and refined the lowest, which it also tried at 24 other places. Another learned potential climbed from 32 copies of the lowest tops. DFT tried 3 of the lowest paths, and a lower one may exist. Moves between sites and conformers are taken to be faster than the step. One calculator jumped between all these structures, which is the likely cause of any warning on its trajectory's energy.", "known_errors": ["Against 15 barriers of small molecules on Ru, Rh, Ir and NiAl, derived from measurements (three are those of functionals that match molecular beams, one of them RPBE), the mean absolute error was 0.41 eV (46% of the mean size) in rev-vdW-DF2, 0.50 (55%) in r²SCAN+rVV10, 0.35 (39%) in optB88-vdW and 0.16 (18%) in RPBE. On average rev-vdW-DF2 put the 7 from the gas 0.56 eV (77%) too low, the 5 splittings on the surface 0.29 eV (31%) too low and the 3 recombinations 0.28 eV (22%) too high. In rev-vdW-DF2, 29 differences between them of over 0.2 eV (0.87 on average) were 58% off, and 86% had the right sign. So rev-vdW-DF2 missed our pass mark (0.2 eV and 25%, with differences under 50% off and 85% right in sign). RPBE met it. Trends between faces are barely tested. No measured case had a halogen, a precursor or a large ligand, or was on Mo or a silicide.", "In all 26 whole reactions that were checked against tabulated enthalpies (of metal halides, carbonyls and RuO₄), all four methods put the way from the gaseous precursor to the film too far uphill, by a mean 1.6 to 1.9 eV a molecule (47% to 57% of the mean size). Their spread doesn't show this error, and how it's shared among the steps is unknown.", "A random 162 steps were searched again on PET-MAD alone, about three times as hard and from another seed. In rev-vdW-DF2 its top was over 0.1 eV lower (about 14% of a typical barrier) in 24, and that much higher in 11. Only 10 of the lower ones were converged saddles that lead to the products, and those were at most 0.5 eV lower.", "As a test of the program alone, VASP made r²SCAN+rVV10 single points on the same structures for 1099 steps of smaller fragments without spin. Its barriers differed from our DFT code's by a mean 0.004 eV (0.6% of their mean size), and by at most 0.03."], "outcome": "The top is a saddle that was converged on DFT's forces, with a negative curvature along its mode. DFT relaxations from its two sides gave the structures before and after it. Those could stop at 0.05 eV/Å, so either may be a shelf and no true minimum.", "top_above_the_reactants_eV": {"rev-vdW-DF2": 1.32, "r²SCAN+rVV10": 1.39, "optB88-vdW": 1.29, "RPBE": 1.08, "range": "0.31 eV, 24% of their mean size (0.10 eV without RPBE)"}, "reaction_energy_eV": {"rev-vdW-DF2": 0.1, "r²SCAN+rVV10": 0.16, "optB88-vdW": 0.12, "RPBE": 0.06, "range": "0.10 eV, 91% of their mean size (0.06 eV without RPBE)", "signs": "agree"}, "rates": {"about": "By transition-state theory, at kT/h over the highest in free energy of the top and the two sides, with no tunnelling, diffusion or count of equivalent paths. Where two fragments meet, a constant is per site, and is to be multiplied by both coverages. The adsorbate's atoms vibrate harmonically on a rigid slab, with imaginary modes and those under 50 cm⁻¹ raised to that, which understates the entropy of what is loosely bound.", "°C": [200, 300, 400], "forward": {"rev-vdW-DF2_zero_point_change_to_the_top_eV": -0.08, "rev-vdW-DF2_prefactor_over_the_top_at_300_°C_per_s": "4.2e+13", "log10_rate_constant_per_s": {"rev-vdW-DF2": [0.3, 2.7, 4.4], "r²SCAN+rVV10": [-0.5, 2.1, 3.9], "optB88-vdW": [0.6, 3.0, 4.6], "RPBE": [2.9, 4.8, 6.2], "range": [3.4, 2.7, 2.3], "range_without_RPBE": [1.1, 0.9, 0.7]}}, "backward": {"rev-vdW-DF2_zero_point_change_to_the_top_eV": -0.05, "rev-vdW-DF2_prefactor_over_the_top_at_300_°C_per_s": "2.3e+13", "log10_rate_constant_per_s": {"rev-vdW-DF2": [0.8, 3.1, 4.6], "r²SCAN+rVV10": [0.8, 3.0, 4.6], "optB88-vdW": [1.4, 3.6, 5.1], "RPBE": [3.0, 4.9, 6.2], "range": [2.2, 1.9, 1.6], "range_without_RPBE": [0.6, 0.6, 0.5]}}}, "in_rev-vdW-DF2": {"apart": {"Mo(NH3)(CO)2*": "Mo to 3 Mo and 1 N; C to 2 Mo (×2); O to 2 Mo (×2)", "Mo(CO)2*": "Mo to 3 Mo and 1 N; C to 4 Mo; C to 2 Mo; O to 2 Mo", "NH3*": "N to 1 Mo"}, "along_the_path": {"before": {"eV_against_the_top_on_the_structures_mesh": -1.32, "parting_Mo1–N6_Å": 2.29, "bonded": "Mo to 3 Mo and 1 N; C to 2 Mo (×2); O to 2 Mo (×2)"}, "top": {"eV_against_the_top_on_the_structures_mesh": 0.0, "parting_Mo1–N6_Å": 4.4, "bonded": "Mo to 3 Mo and 1 N; C to 2 Mo (×2); O to 2 Mo (×2)"}, "after": {"eV_against_the_top_on_the_structures_mesh": -1.04, "parting_Mo1–N6_Å": 5.05, "bonded": "Mo to 3 Mo and 1 N; C to 2 Mo (×2); O to 2 Mo (×2); N to 1 Mo"}}, "at_the_top": {"bonds_to_the_slab_Å": {"Mo1–N(s)": [1.88], "Mo1–Mo(s)": [2.52, 2.85, 2.85], "C2–Mo(s)": [2.09, 2.41], "O3–Mo(s)": [2.2, 2.31], "C4–Mo(s)": [2.08, 2.4], "O5–Mo(s)": [2.21, 2.3]}, "own_bonds_Å": {"Mo1–C2": 2.05, "C2–O3": 1.33, "Mo1–C4": 2.05, "C4–O5": 1.34, "N6–H7": 1.02, "N6–H8": 1.02, "N6–H9": 1.02}, "bader_charge_e": -1.5, "bader_charges_e": {"Mo1": 1.08, "C2": -0.15, "O3": -1.12, "C4": -0.17, "O5": -1.12, "N6": -1.03, "H7": 0.33, "H8": 0.32, "H9": 0.35}, "work_function_eV": {"clean": 4.15, "with_it": 3.83}, "d_band_centre_of_the_bonded_atoms_when_clean_eV": -0.31, "largest_move_of_a_slab_atom_Å": 1.15, "wavenumbers_cm-1": "91i 41 72 99 131 148 161 206 220 240 272 281 295 378 379 428 448 527 545 1020 1104 1121 1602 1620 3336 3448 3469", "structure_Å": "Mo1 0.00 0.00 1.75; C2 0.68 1.83 1.12; O3 0.59 3.14 1.35; C4 -1.83 -0.69 1.13; O5 -3.15 -0.61 1.36; N6 -3.67 1.97 3.17; H7 -3.65 2.16 4.17; H8 -4.57 2.32 2.82; H9 -3.70 0.95 3.05; Mo(s) -0.88 0.86 -0.44; N(s) 1.18 -1.18 0.88; Mo(s) -0.79 -1.98 -0.13; Mo(s) 1.98 0.78 -0.13; Mo(s) 2.08 3.76 -0.30; Mo(s) -0.75 3.77 -0.28; Mo(s) -3.78 -2.08 -0.30; Mo(s) -3.80 0.75 -0.25"}}, "doubts": ["Some of these results are doubtful; see the notes after them."], "notes_on_the_results": {"doubts": ["Mo(NH3)(CO)2* moves an atom of the slab by 1.14 Å, so it doesn't simply lie on the face as that was cut.", "Mo(CO)2* moves an atom of the slab by 1.56 Å, so it doesn't simply lie on the face as that was cut.", "NH3* had the program's warning on its electronic state: density in vacuum.", "The top moves an atom of the slab by 1.15 Å, so it doesn't simply lie on the face as that was cut."]}, "run_times": ["a search for a fragment's poses with the learned potential PET-MAD (117 atoms): 1,886 s on 16 vCPUs (Intel Xeon).", "a search for a step's saddles with the learned potential PET-MAD (117 atoms): 2,641 s on 16 vCPUs (AMD EPYC).", "rev-vdW-DF2 search for a saddle and its ends in our DFT code, with the learned potential PET-MAD choosing the steps, 2 runs (117 atoms): 1,516 to 2,730 s each on 16 vCPUs (Intel Xeon).", "rev-vdW-DF2 relaxation of a slab in our DFT code (108 atoms): 56 s on 16 vCPUs (AMD EPYC).", "rev-vdW-DF2 single point on a slab in our DFT code, with a search for lower electronic states, 3 runs (108 to 117 atoms): 31 to 1,487 s each on 16 vCPUs (AMD EPYC, Intel Xeon).", "r²SCAN+rVV10 single point on a slab in our DFT code, with a search for lower electronic states, 2 runs (108 to 117 atoms): 227 to 266 s each on 16 vCPUs (AMD EPYC, Intel Xeon).", "optB88-vdW single point on a slab in our DFT code, with a search for lower electronic states, 2 runs (108 to 117 atoms): 88 to 95 s each on 16 vCPUs (AMD EPYC, Intel Xeon).", "RPBE single point on a slab in our DFT code, with a search for lower electronic states, 2 runs (108 to 117 atoms): 74 to 122 s each on 16 vCPUs (AMD EPYC, Intel Xeon).", "searches for saddles and their ends with a learned potential, and not DFT (117 atoms): 45 s on one shared H100.", "rev-vdW-DF2 force constants of an adsorbate by finite differences in our DFT code, 2 runs (117 atoms): 715 to 1,170 s each on 16 vCPUs (AMD EPYC, Intel Xeon)."]}